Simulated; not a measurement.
{"material": "amorphous BGaO₃ on monolayer MoS₂", "family": "amorphous insulators on monolayer channels", "design": {"channel": "MoS2", "host": "Ga", "guest": "B", "share": 0.5, "nitrogen": 0}, "what": "one periodic stack of amorphous BGaO₃ and monolayer MoS₂, with two interfaces", "formula": "Ga28Mo12B28H8O88S24", "method": "A stack is periodic, with one perfect trigonal prismatic sheet of 12 formula units between the two faces of a film of the insulator. The film was melted and quenched alone by the learned potential PET-MAD, with every mass set to 25 u, and four hydrogens on each face, which extra anions balance (two H₂O in an oxide). Restraints kept it within 21 Å, the anions apart, and each hydrogen on an anion near its face. That potential, with D3's dispersion, laid the sheet on the film and set the stack's height. Then r²SCAN+rVV10 relaxed its atoms for up to about eight steps at Γ, and r²SCAN at one other k-point lined up the sheet and the film's middle by the potentials at their atoms. The insulator's edges are medians over 6 cells of the glass alone, which PET-MAD quenched and r²SCAN relaxed. They are from PBE0 with 1/ε∞ of exact exchange, in one snapshot of PET-MAD's zero-point and 300 K vibrations. The sheet is cut from the 2H crystal, as r²SCAN+rVV10 relaxes that. Its edges are the free sheet's in HSE06, each moved as spin–orbit coupling moves r²SCAN's. The code is our DFT code, but for the crystal, the spin–orbit shifts and the glass's ε∞, which are VASP's.", "check_against_measurements": {"summary": "This method failed its check, against 20 barriers for holes by photoemission on MoS₂ and WS₂ of one or more layers. A change of insulator was 1.31 eV off (root mean square), where 0.5 was allowed and predicting no change gives 1.28. The values were 1.0 eV off, and the worst, one each of TiO₂ and ZnO, 2.5 eV. Three changes of channel on silica were 0.95 eV off, against 0.57. Six conduction edges by internal photoemission were from 0.4 eV too low to 1.4 eV too high. These figures are from before hydrogen was tethered to the anions in the melt. The channel's gap, which the barrier for electrons subtracts, is unchecked, as are the density, the permittivity and the bonds.", "properties": {}}, "caveats": ["The barriers rest on the dipoles of the film's faces, which the potential and the assumed amount of hydrogen set, and the standard errors leave that out. The potential feels no long-range field, and nothing keeps a film unpolarised. So a stack's barriers are for the film's middle, between faces whose own can differ by 2 eV. An insulator that is grown on a sheet may meet it quite differently, and its screening of the sheet's gap isn't included.", "A stack has a gap if r²SCAN gives it over 0.3 eV at its one k-point. The others are averaged in, and the mean is unsound if they are the majority.", "By our own rule, a cell is partly crystallised if its cations' strongest Bragg peak is over half a perfect crystal's. Glassy ones have 0.15 to 0.4 of it, and some lie between.", "The hybrid's gaps of these glasses can miss those of real films by about 2 eV either way. Silica's is 9.9 eV against a measured 8.9 (Afanas'ev and Stesmans, 2000).", "The quick quench leaves defects in some films, such as molecules of water, or silicon with under four anions."], "this_stack": {"electron_barrier_ev": 1.077, "hole_barrier_ev": 3.774, "r2scan_gap_at_one_k_point_ev": 2.14}, "mean_of_all_stacks": {"electron_barrier_ev": 1.226, "hole_barrier_ev": 3.627, "percent_with_a_gap": 100.0}, "partly_crystallised": false, "strongest_bragg_peak_of_the_cations": 0.18, "closest_pair_across_without_hydrogen": {"atoms": "S–O", "angstrom": 3.1}, "hydrogens_on_no_anion": 0, "oxygens_with_two_or_more_hydrogens": 0, "quench_ps": 14.7, "structure_from_learned_potential": {"lattice_angstrom": [[11.0, 0.0, 0.0], [-5.5, 9.526, 0.0], [0.0, 0.0, 26.719]], "sites_fractional": [["Mo", 0.1651, 0.6684, 0.0633], ["S", 0.8321, 0.3364, 0.0055], ["S", 0.8323, 0.3354, 0.1211], ["Mo", 0.3322, 0.0016, 0.0632], ["S", 0.9982, 0.6687, 0.0054], ["S", 0.9989, 0.6685, 0.1217], ["Mo", 0.1654, 0.1679, 0.063], ["S", 0.8343, 0.8359, 0.0046], ["S", 0.832, 0.8349, 0.1212], ["Mo", 0.3324, 0.5008, 0.0621], ["S", 0.9991, 0.168, 0.0048], ["S", 0.999, 0.1681, 0.1214], ["Mo", 0.4994, 0.8352, 0.0621], ["S", 0.1648, 0.5019, 0.0049], ["S", 0.1665, 0.5014, 0.121], ["Mo", 0.4991, 0.3348, 0.0626], ["S", 0.1654, 0.0014, 0.0051], ["S", 0.1658, 0.0022, 0.1215], ["Mo", 0.6668, 0.6681, 0.0622], ["S", 0.332, 0.3335, 0.0044], ["S", 0.3328, 0.3356, 0.1207], ["Mo", 0.8333, 0.0016, 0.063], ["S", 0.4995, 0.6682, 0.0038], ["S", 0.4996, 0.6685, 0.1195], ["Mo", 0.6659, 0.1685, 0.063], ["S", 0.3312, 0.8351, 0.0048], ["S", 0.3337, 0.8349, 0.1209], ["Mo", 0.8319, 0.5018, 0.0634], ["S", 0.4988, 0.1679, 0.0047], ["S", 0.4992, 0.1691, 0.1213], ["Mo", 0.9991, 0.835, 0.0634], ["S", 0.6662, 0.5008, 0.0044], ["S", 0.6645, 0.5011, 0.1209], ["Mo", 0.9983, 0.3341, 0.0631], ["S", 0.6676, 0.0024, 0.0048], ["S", 0.6657, 0.001, 0.1208], ["B", 0.1948, 0.5609, 0.5473], ["O", 0.7409, 0.8799, 0.5239], ["B", 0.7113, 0.3462, 0.5773], ["O", 0.3387, 0.9609, 0.4607], ["B", 0.1419, 0.6947, 0.2534], ["O", 0.8998, 0.7006, 0.5239], ["Ga", 0.4434, 0.6588, 0.6395], ["O", 0.2361, 0.8201, 0.2339], ["Ga", 0.8403, 0.2801, 0.6596], ["O", 0.0231, 0.9357, 0.499], ["O", 0.1676, 0.4718, 0.7734], ["O", 0.0678, 0.2537, 0.2675], ["O", 0.4483, 0.1515, 0.3767], ["B", 0.4861, 0.976, 0.8871], ["O", 0.6835, 0.3782, 0.8034], ["Ga", 0.9764, 0.1285, 0.3162], ["O", 0.1045, 0.7863, 0.4683], ["O", 0.4603, 0.2787, 0.8466], ["O", 0.5907, 0.337, 0.6925], ["Ga", 0.4873, 0.1423, 0.4425], ["Ga", 0.6288, 0.8873, 0.4601], ["B", 0.9227, 0.6684, 0.3009], ["O", 0.4622, 0.6428, 0.575], ["O", 0.0163, 0.7024, 0.8332], ["Ga", 0.7839, 0.8042, 0.7692], ["Ga", 0.7961, 0.3681, 0.2879], ["Ga", 0.4544, 0.3766, 0.6851], ["O", 0.365, 0.376, 0.7474], ["O", 0.6573, 0.2984, 0.8872], ["O", 0.1819, 0.2425, 0.8262], ["O", 0.5672, 0.5173, 0.2973], ["O", 0.6529, 0.1553, 0.4542], ["O", 0.8824, 0.8811, 0.6151], ["B", 0.2043, 0.8954, 0.4415], ["B", 0.6859, 0.5719, 0.2684], ["O", 0.1721, 0.9372, 0.3974], ["O", 0.5883, 0.2977, 0.5507], ["B", 0.9539, 0.3254, 0.3685], ["O", 0.2376, 0.0816, 0.5906], ["O", 0.1456, 0.5931, 0.5916], ["O", 0.8208, 0.4818, 0.5656], ["Ga", 0.2538, 0.095, 0.3481], ["Ga", 0.8928, 0.0423, 0.7042], ["O", 0.8474, 0.3199, 0.2313], ["Ga", 0.6405, 0.2755, 0.7463], ["O", 0.3117, 0.9166, 0.5728], ["O", 0.9404, 0.2658, 0.8176], ["Ga", 0.97, 0.4136, 0.7717], ["B", 0.2333, 0.198, 0.6058], ["O", 0.58, 0.8697, 0.6295], ["O", 0.4349, 0.693, 0.7747], ["O", 0.7097, 0.6523, 0.2278], ["O", 0.3125, 0.0397, 0.2936], ["O", 0.9133, 0.7515, 0.7638], ["B", 0.4679, 0.6572, 0.4256], ["Ga", 0.981, 0.8644, 0.3798], ["O", 0.5092, 0.0962, 0.7676], ["O", 0.8661, 0.9945, 0.7762], ["O", 0.7892, 0.0451, 0.312], ["O", 0.3198, 0.6639, 0.687], ["O", 0.1266, 0.6444, 0.8983], ["Ga", 0.7012, 0.6022, 0.4331], ["B", 0.6504, 0.9676, 0.6655], ["O", 0.3341, 0.2927, 0.351], ["O", 0.7873, 0.0826, 0.6581], ["O", 0.8407, 0.2706, 0.3982], ["B", 0.1103, 0.3253, 0.5806], ["O", 0.6701, 0.4689, 0.3901], ["O", 0.2817, 0.0821, 0.764], ["O", 0.1384, 0.5762, 0.2376], ["Ga", 0.4768, 0.6381, 0.2943], ["O", 0.3225, 0.3004, 0.6364], ["O", 0.3818, 0.0073, 0.8828], ["O", 0.6219, 0.7968, 0.3207], ["O", 0.0444, 0.2049, 0.7204], ["Ga", 0.5317, 0.3626, 0.3478], ["O", 0.4143, 0.5527, 0.8448], ["O", 0.8191, 0.2964, 0.7282], ["O", 0.2883, 0.5214, 0.3134], ["O", 0.0557, 0.0376, 0.3473], ["O", 0.0264, 0.3496, 0.616], ["Ga", 0.585, 0.8261, 0.5613], ["B", 0.9837, 0.7994, 0.4817], ["O", 0.2511, 0.6541, 0.5111], ["Ga", 0.3302, 0.5249, 0.7318], ["O", 0.1728, 0.4241, 0.5445], ["O", 0.484, 0.5617, 0.6851], ["B", 0.5997, 0.3209, 0.8442], ["O", 0.3072, 0.895, 0.7346], ["O", 0.6895, 0.4998, 0.4978], ["Ga", 0.3345, 0.8443, 0.5155], ["Ga", 0.9556, 0.6394, 0.6869], ["B", 0.0535, 0.4891, 0.6207], ["O", 0.7233, 0.2619, 0.6099], ["O", 0.6406, 0.7047, 0.8109], ["B", 0.8075, 0.5621, 0.53], ["O", 0.5436, 0.9597, 0.3116], ["O", 0.8865, 0.7412, 0.3309], ["B", 0.579, 0.3558, 0.5069], ["O", 0.6277, 0.0681, 0.8919], ["B", 0.0348, 0.6076, 0.8597], ["O", 0.9704, 0.492, 0.6579], ["O", 0.3315, 0.0007, 0.6551], ["B", 0.8366, 0.7908, 0.6544], ["O", 0.8018, 0.8469, 0.6968], ["O", 0.6114, 0.2782, 0.304], ["Ga", 0.02, 0.1678, 0.7884], ["Ga", 0.4872, 0.084, 0.3144], ["O", 0.4578, 0.774, 0.4242], ["O", 0.5252, 0.9054, 0.5149], ["O", 0.4703, 0.6537, 0.2269], ["Ga", 0.4255, 0.8174, 0.7296], ["Ga", 0.338, 0.2473, 0.7966], ["B", 0.3722, 0.0358, 0.7576], ["Ga", 0.1122, 0.4328, 0.2764], ["Ga", 0.2304, 0.4326, 0.8345], ["O", 0.7685, 0.0354, 0.4261], ["O", 0.8207, 0.6612, 0.6573], ["Ga", 0.2607, 0.4064, 0.3679], ["O", 0.9616, 0.4698, 0.8445], ["B", 0.7541, 0.1508, 0.4266], ["O", 0.1133, 0.8017, 0.6746], ["O", 0.0621, 0.2951, 0.3729], ["B", 0.5011, 0.6545, 0.8118], ["Ga", 0.8997, 0.8898, 0.5483], ["B", 0.653, 0.9337, 0.3156], ["O", 0.6008, 0.9487, 0.7125], ["O", 0.3785, 0.5214, 0.4143], ["O", 0.9581, 0.4046, 0.3268], ["O", 0.1207, 0.2087, 0.5853], ["O", 0.8865, 0.7588, 0.4356], ["O", 0.0523, 0.6921, 0.2916], ["B", 0.9641, 0.678, 0.7856], ["B", 0.2944, 0.0004, 0.6039], ["B", 0.7114, 0.2114, 0.8925], ["O", 0.1015, 0.3891, 0.8873], ["O", 0.6037, 0.6921, 0.4447], ["O", 0.8521, 0.2627, 0.9], ["O", 0.4809, 0.2877, 0.4728], ["B", 0.9557, 0.339, 0.8651], ["O", 0.8028, 0.5471, 0.2788], ["O", 0.975, 0.5835, 0.753], ["O", 0.4413, 0.8347, 0.8867], ["B", 0.2429, 0.8961, 0.6855], ["H", 0.2486, 0.9019, 0.2536], ["H", 0.6317, 0.6688, 0.2193], ["H", 0.8492, 0.2335, 0.2349], ["H", 0.4198, 0.6999, 0.2165], ["H", 0.4111, 0.1064, 0.8794], ["H", 0.1258, 0.4669, 0.9104], ["H", 0.1915, 0.744, 0.9018], ["H", 0.5147, 0.8151, 0.8952]]}, "structure_after_r2scan": {"lattice_angstrom": [[11.0, 0.0, 0.0], [-5.5, 9.526, 0.0], [0.0, 0.0, 26.719]], "sites_fractional": [["Mo", 0.2104, 0.6953, 0.0654], ["S", 0.8774, 0.3629, 0.0071], ["S", 0.8777, 0.3624, 0.1238], ["Mo", 0.3772, 0.0287, 0.0656], ["S", 0.0439, 0.6957, 0.007], ["S", 0.0441, 0.6954, 0.124], ["Mo", 0.2106, 0.1953, 0.0654], ["S", 0.8781, 0.8626, 0.0068], ["S", 0.8768, 0.8614, 0.1238], ["Mo", 0.3775, 0.5286, 0.0649], ["S", 0.0439, 0.195, 0.0069], ["S", 0.0439, 0.1954, 0.1239], ["Mo", 0.5442, 0.8622, 0.065], ["S", 0.2103, 0.5284, 0.0067], ["S", 0.2109, 0.5284, 0.1236], ["Mo", 0.5439, 0.3619, 0.0651], ["S", 0.2107, 0.0287, 0.007], ["S", 0.2106, 0.0288, 0.1241], ["Mo", 0.711, 0.6953, 0.0648], ["S", 0.3769, 0.3614, 0.0067], ["S", 0.3776, 0.3626, 0.1237], ["Mo", 0.8775, 0.0286, 0.0654], ["S", 0.5441, 0.6956, 0.0063], ["S", 0.5449, 0.6955, 0.1228], ["Mo", 0.7109, 0.1957, 0.0654], ["S", 0.3769, 0.8623, 0.007], ["S", 0.3776, 0.8616, 0.1238], ["Mo", 0.8774, 0.5289, 0.0654], ["S", 0.5436, 0.1949, 0.0069], ["S", 0.5442, 0.1957, 0.1239], ["Mo", 0.0442, 0.8622, 0.0655], ["S", 0.7109, 0.5282, 0.0066], ["S", 0.7104, 0.5286, 0.1235], ["Mo", 0.0437, 0.3618, 0.0653], ["S", 0.7115, 0.0292, 0.007], ["S", 0.7105, 0.0286, 0.1238], ["B", 0.2067, 0.5326, 0.5418], ["O", 0.7791, 0.9227, 0.5435], ["B", 0.7148, 0.3277, 0.5818], ["O", 0.3183, 0.942, 0.4609], ["B", 0.1118, 0.6985, 0.2612], ["O", 0.8992, 0.6806, 0.5304], ["Ga", 0.4239, 0.6612, 0.6305], ["O", 0.2177, 0.819, 0.2424], ["Ga", 0.8552, 0.2532, 0.6602], ["O", 0.0263, 0.9238, 0.5111], ["O", 0.158, 0.4613, 0.7669], ["O", 0.0531, 0.2617, 0.2796], ["O", 0.414, 0.1535, 0.3827], ["B", 0.4732, 0.9804, 0.8831], ["O", 0.6857, 0.3835, 0.7922], ["Ga", 0.9417, 0.1178, 0.3184], ["O", 0.0851, 0.7699, 0.4702], ["O", 0.4617, 0.2856, 0.8352], ["O", 0.5787, 0.3359, 0.6817], ["Ga", 0.4589, 0.1286, 0.4454], ["Ga", 0.5885, 0.8959, 0.4465], ["B", 0.8947, 0.6758, 0.3102], ["O", 0.4625, 0.6442, 0.5672], ["O", 0.0532, 0.7037, 0.8236], ["Ga", 0.779, 0.7905, 0.767], ["Ga", 0.7689, 0.3746, 0.2961], ["Ga", 0.437, 0.3674, 0.6756], ["O", 0.3556, 0.3704, 0.7385], ["O", 0.6552, 0.2948, 0.8748], ["O", 0.1712, 0.2321, 0.8152], ["O", 0.541, 0.5252, 0.3063], ["O", 0.6042, 0.0944, 0.4417], ["O", 0.9353, 0.9087, 0.6342], ["B", 0.1803, 0.8848, 0.4449], ["B", 0.6581, 0.5767, 0.2766], ["O", 0.1437, 0.9405, 0.4055], ["O", 0.591, 0.2761, 0.5549], ["B", 0.9348, 0.3367, 0.3761], ["O", 0.24, 0.0585, 0.5841], ["O", 0.1734, 0.5663, 0.5896], ["O", 0.8203, 0.4633, 0.5699], ["Ga", 0.2213, 0.0967, 0.3534], ["Ga", 0.897, 0.0121, 0.6917], ["O", 0.8156, 0.311, 0.2422], ["Ga", 0.6367, 0.2797, 0.7349], ["O", 0.3028, 0.882, 0.5705], ["O", 0.9307, 0.256, 0.8115], ["Ga", 0.9598, 0.4082, 0.768], ["B", 0.2267, 0.1684, 0.5983], ["O", 0.5627, 0.8628, 0.6246], ["O", 0.4324, 0.6806, 0.7682], ["O", 0.6819, 0.6548, 0.2354], ["O", 0.282, 0.0423, 0.2991], ["O", 0.9168, 0.7496, 0.7659], ["B", 0.4512, 0.6482, 0.4288], ["Ga", 0.9514, 0.8675, 0.3912], ["O", 0.5092, 0.1018, 0.7585], ["O", 0.875, 0.982, 0.7651], ["O", 0.7593, 0.0557, 0.3109], ["O", 0.3128, 0.667, 0.683], ["O", 0.1451, 0.6308, 0.8913], ["Ga", 0.6814, 0.6034, 0.4442], ["B", 0.6434, 0.9541, 0.661], ["O", 0.3037, 0.2944, 0.3544], ["O", 0.7837, 0.0567, 0.6513], ["O", 0.8122, 0.268, 0.4027], ["B", 0.1041, 0.2925, 0.5727], ["O", 0.6396, 0.4694, 0.3998], ["O", 0.2779, 0.0785, 0.7546], ["O", 0.0922, 0.5727, 0.2457], ["Ga", 0.4492, 0.6445, 0.2996], ["O", 0.3013, 0.2781, 0.6273], ["O", 0.3768, 0.02, 0.8745], ["O", 0.5992, 0.8069, 0.3222], ["O", 0.0199, 0.1967, 0.7083], ["Ga", 0.5017, 0.3692, 0.3562], ["O", 0.403, 0.5414, 0.8394], ["O", 0.8144, 0.2945, 0.7228], ["O", 0.2623, 0.5325, 0.3211], ["O", 0.0225, 0.0373, 0.3549], ["O", 0.0282, 0.3214, 0.6083], ["Ga", 0.5981, 0.8267, 0.556], ["B", 0.9705, 0.7868, 0.4925], ["O", 0.2404, 0.623, 0.5045], ["Ga", 0.3189, 0.5193, 0.7241], ["O", 0.178, 0.3921, 0.5381], ["O", 0.4502, 0.5428, 0.6712], ["B", 0.6004, 0.3234, 0.8326], ["O", 0.3085, 0.8903, 0.7307], ["O", 0.6767, 0.489, 0.5073], ["Ga", 0.3203, 0.8144, 0.5111], ["Ga", 0.9698, 0.6221, 0.6772], ["B", 0.0687, 0.4643, 0.6165], ["O", 0.7315, 0.2455, 0.6139], ["O", 0.6345, 0.6965, 0.8089], ["B", 0.8029, 0.5479, 0.5367], ["O", 0.5145, 0.9668, 0.3202], ["O", 0.856, 0.7413, 0.3429], ["B", 0.5748, 0.3421, 0.5144], ["O", 0.6149, 0.0636, 0.8908], ["B", 0.0556, 0.604, 0.8528], ["O", 0.993, 0.4746, 0.6541], ["O", 0.3389, 0.9884, 0.6498], ["B", 0.8462, 0.7795, 0.6591], ["O", 0.7688, 0.8044, 0.6949], ["O", 0.5839, 0.2859, 0.3126], ["Ga", 0.0082, 0.1625, 0.7773], ["Ga", 0.4575, 0.0915, 0.3202], ["O", 0.4274, 0.7552, 0.417], ["O", 0.5154, 0.8876, 0.51], ["O", 0.4363, 0.6507, 0.2322], ["Ga", 0.4275, 0.813, 0.7265], ["Ga", 0.331, 0.2421, 0.7875], ["B", 0.3716, 0.0355, 0.7502], ["Ga", 0.0849, 0.4375, 0.2842], ["Ga", 0.2205, 0.4191, 0.8277], ["O", 0.7619, 0.0266, 0.4203], ["O", 0.8361, 0.654, 0.6525], ["Ga", 0.237, 0.4121, 0.3735], ["O", 0.9623, 0.4652, 0.84], ["B", 0.7341, 0.1344, 0.4209], ["O", 0.1228, 0.7886, 0.6677], ["O", 0.0452, 0.3169, 0.3861], ["B", 0.4944, 0.6423, 0.8072], ["Ga", 0.9463, 0.9547, 0.5638], ["B", 0.6246, 0.9416, 0.3179], ["O", 0.6007, 0.9434, 0.7088], ["O", 0.3729, 0.5102, 0.419], ["O", 0.9349, 0.414, 0.3348], ["O", 0.0999, 0.1627, 0.5757], ["O", 0.8643, 0.7598, 0.4479], ["O", 0.0259, 0.7097, 0.2981], ["B", 0.9778, 0.6784, 0.7799], ["B", 0.2954, 0.9759, 0.5994], ["B", 0.7037, 0.2063, 0.8861], ["O", 0.0934, 0.3717, 0.8812], ["O", 0.5844, 0.6987, 0.4524], ["O", 0.8433, 0.2544, 0.8942], ["O", 0.4731, 0.2742, 0.4811], ["B", 0.9488, 0.3281, 0.8599], ["O", 0.776, 0.5535, 0.2877], ["O", 0.9752, 0.5794, 0.7455], ["O", 0.4181, 0.8363, 0.8827], ["B", 0.2499, 0.8843, 0.6808], ["H", 0.2295, 0.9033, 0.26], ["H", 0.6036, 0.6684, 0.2249], ["H", 0.7945, 0.2153, 0.2479], ["H", 0.3841, 0.695, 0.2212], ["H", 0.4111, 0.1203, 0.8715], ["H", 0.1217, 0.4499, 0.9047], ["H", 0.2308, 0.7234, 0.8936], ["H", 0.48, 0.8046, 0.8951]]}, "definitions": "The barrier for holes is the channel's valence edge less the insulator's, and that for electrons is the insulator's conduction edge less the channel's. By our own rule, the glass's valence edge passes over one filled level for every 20 anions, which in oxides usually puts it 0.2 to 0.7 eV under the highest, and with nitrogen can put it further. Its conduction edge passes over up to as many empty levels that are spread over fewer than ten atoms.", "run_times": ["r²SCAN and HSE06 on the channel in our DFT code, 2 runs (3 to 12 atoms): 8 to 30 s each on 16 vCPUs (AMD EPYC, Intel Xeon).", "melt, quench and vibrations of the glass with PET-MAD, 6 runs (125 atoms): 2,624 to 2,868 s each on 4 vCPUs (AMD EPYC).", "r²SCAN relaxation of the glass in our DFT code, 6 runs (125 atoms): 252 to 735 s each on 16 vCPUs (AMD EPYC).", "levels of the glass in our DFT code, once with HSE06 and twice with dielectric-dependent PBE0, 6 runs (125 atoms): 274 to 539 s each on 16 vCPUs (AMD EPYC, Intel Xeon).", "melt and quench of the film with PET-MAD, 16 runs (152 atoms): 1,190 to 2,886 s each on 4 vCPUs (AMD EPYC, Intel Xeon).", "relaxation of the sheet on the film with PET-MAD and D3, 16 runs (188 atoms): 301 to 707 s each on 4 vCPUs (AMD EPYC, Intel Xeon).", "r²SCAN+rVV10 relaxation of the stack in our DFT code, 16 runs (188 atoms): 65 to 284 s each on 16 vCPUs (AMD EPYC, Intel Xeon)."]}